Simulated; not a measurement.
{"formula": "La2Cu3Si", "space_group": "Fmmm", "property": "Bader charges", "method": {"name": "r²SCAN, with Bader's analysis of the density", "program": "our DFT code", "known_error": "In our tests on over 100 crystals, our DFT code's and VASP's mean charges of an element differed by 0.01 e in the median, and by about 0.3 e at most, in perchlorates, where our DFT code's match a calculation with all the electrons."}, "notes": ["Sites are numbered by element in the order of the structure's list, and are given only where an element's atoms differ by 0.05 e or more.", "A Bader charge is not an oxidation state: in a salt it's usually smaller, and in an alloy it also counts how the atoms share the space.", "Our own script averages the atoms' charges, and gives any maximum of the density on a bond between two like atoms of a non-metal or metalloid to those atoms.", "Electrons between the atoms, as in an electride, count as an atom's unless the density has a maximum there."], "structure": {"cell": {"a": 8.102, "b": 8.56, "c": 14.677}, "sites": [["La", "8f", 0.25, 0.25, 0.25], ["La", "8g", 0.2369, 0, 0], ["Cu", "8i", 0, 0, 0.1709], ["Cu", "16m", 0, 0.2438, 0.415], ["Si", "8i", 0, 0, 0.3356]], "relaxed_in": "r²SCAN", "starting_structure": "a calculated one from the Alexandria database"}, "values": {"mean_charges_e": {"La": 1.49, "Cu": -0.66, "Si": -1.0}, "charges_of_unlike_sites_e": {"Cu1": -0.61, "Cu2": -0.69}, "mean_basin_volumes_Å3": {"La": 22.7, "Cu": 19.4, "Si": 23.8}}, "ground_state": {"method": "r²SCAN", "program": "our DFT code", "energy_above_hull_meV_per_atom": 41, "magnetic_order": "none"}, "run_times": {"this_property": ["Our DFT code, r²SCAN single point with Bader charges (12 atoms, 360 k-points): 16 s on 16 vCPUs (AMD EPYC)."]}}